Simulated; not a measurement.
{"formula": "Ba3Mg2In9", "space_group": "Immm", "property": "orbital make-up of the electronic states", "method": {"name": "r²SCAN, with Löwdin's projections of the states", "program": "our DFT code", "known_error": "In our tests on 61 crystals, our DFT code and VASP agreed within 0.05 eV on a centre and 1 point on a share nine times in ten, but another choice of orbitals often changes a share by 10 to 60% of itself, and typically moves a centre by 0.1 eV, or by 0.3 for an early metal's d and 0.7 for a metal's p."}, "notes": ["Our DFT code projects the states on free atoms' orbitals, made orthogonal by Löwdin's method, and our own script averages over energy, so counts and shares are approximate.", "A shell's centre is the mean energy of the middle 80% of its filled states, over all its element's atoms, and its marks are the means around their 10% and 90% points. Its count includes its share of the bonds, so a formally empty shell has one too.", "Energies are from the Fermi level, and states are counted down to −17 eV. A shell may have gaps between its marks, so its centre is a mean and needn't be a level. Weight in a distant band can pull a mark far out, and the centre too.", "Densities of states are of both spins, and are converged to about 5%, except beside narrow peaks and in dips. Those at the Fermi level are averaged over about 0.1 eV, so beside a steep edge they take in its tail.", "The rest of the states lies in shells that aren't named, such as most elements' outer s, or in no orbital, as between the atoms. Most metals' empty p shells aren't projected on, so their neighbours' counts and shares take in part of that weight.", "The empty d shell of Ba is projected on for the shares, and not for the counts.", "The d shell of Ba is wide enough to take in part of the neighbours' states, so its weight at the Fermi level can be too high.", "These states are calculated without spin–orbit coupling, which would split Ba 5p and In 5p."], "values": {"filled_shells": {"Ba 5p": {"electrons_per_atom": 5.9, "centre_eV": -14.03, "lower_mark_eV": -14.2, "upper_mark_eV": -13.5}, "In 5s": {"electrons_per_atom": 1.3, "centre_eV": -5.64, "lower_mark_eV": -7.9, "upper_mark_eV": -2.2}, "In 5p": {"electrons_per_atom": 2.5, "centre_eV": -2.55, "lower_mark_eV": -7.0, "upper_mark_eV": -0.6}}, "states_at_the_fermi_level_per_eV_per_atom": 0.43, "mean_states_per_eV_per_atom_in_ranges_from_the_fermi_level": {"−1.5 to 0 eV": 0.46, "−0.3 to 0 eV": 0.34, "0 to 0.3 eV": 0.39, "0 to 1.5 eV": 0.46}, "shares_at_the_fermi_level_percent": {"In 5p": 50, "Ba 5d": 27, "In 5s": 13, "the rest": 9}, "states_at_the_fermi_level_per_eV_per_atom_of_its_element": {"Ba 5d": 0.55, "In 5s": 0.086, "In 5p": 0.34}}, "structure": {"cell": {"a": 5.041, "b": 10.885, "c": 14.916}, "sites": [["Ba", "2a", 0, 0, 0], ["Ba", "4i", 0, 0, 0.3006], ["Mg", "4h", 0, 0.1895, 0.5], ["In", "2d", 0.5, 0, 0.5], ["In", "8l", 0, 0.2819, 0.144], ["In", "8l", 0, 0.3633, 0.3416]], "relaxed_in": "r²SCAN", "starting_structure": "a calculated one from the Alexandria database"}, "ground_state": {"method": "r²SCAN", "program": "our DFT code", "energy_above_hull_meV_per_atom": 33, "magnetic_order": "none"}, "notes_on_the_results": {"notes": ["Within 1.5 eV of the Fermi level the density of states, per eV and atom and averaged over about 0.1 eV, is highest (0.71) at the upper end of that range. Within 1.5 eV of the Fermi level it is lowest (0.32) at −0.25 eV."]}, "run_times": {"this_property": ["Our DFT code, r²SCAN single point with density of states, 2 runs (14 atoms, 8×8×8 k-mesh, 14×14×14 k-mesh for the density of states): 2.4 to 2.6 min each on 16 vCPUs (AMD EPYC).", "Of these, the runs added for the analysis of the shells (methods run: r²SCAN) used 38 vCPU-minutes.", "Of these, the runs added for the analysis of the Fermi level (methods run: r²SCAN) used 42 vCPU-minutes.", "A calculation may also rest on runs that weren't added for it."]}}